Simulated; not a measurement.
{"formula": "Sr4Ti4O11", "space_group": "Amm2", "property": "magnetic ground state among collinear orders", "method": {"name": "r²SCAN", "program": "dft", "known_error": "On oxides and halides that come out as metals without a U in our tests, it told rightly whether a magnet has a net moment or is an antiferromagnet in 25 of 44, and gave moments to 32 of 38 that have no magnetic order. Its competing phases and elements may have used one too. Put on one zero, their energies agreed within 0.13 meV per atom in nine of ten, but about one magnetic run in fifty ended in another state."}, "notes": ["The moments are spins alone, and a site's is that within a sphere whose radius is about 0.4 of its atom's shortest bond.", "A label such as Ti2 counts that element's sites, in the structure's order.", "The polarisation is averaged over about 0.1 eV.", "Without a U, r²SCAN can turn an insulating oxide or halide with moments into a metal.", "r²SCAN can give a metal moments that are too large, or that the real one lacks, and can choose the wrong order."], "caution": "Some of these results are doubtful; see the notes after them.", "values": {"magnetic_order": "ferromagnetic", "kind_of_order_is_decided_in_this_method": false, "net_moment_μB_per_formula_unit": 1.89, "magnetisation_T": 0.092, "site_moments_μB": {"Ti2": 0.19, "Ti1": 0.24}, "spin_polarisation_at_fermi_level_percent": 62, "list_of_orders": [{"order": "parallel spins", "energy_meV_per_magnetic_atom": 0}, {"order": "spins opposed in all of the Ti1–Ti1 pairs at 5.54 Å (0.2 μB on only half of the Ti)", "energy_meV_per_magnetic_atom": 0.3}, {"order": "no moments", "energy_meV_per_magnetic_atom": 37}]}, "structure": {"cell": {"a": 7.805, "b": 7.845, "c": 7.834}, "sites": [["Sr", "4d", 0, 0.2489, 0], ["Sr", "4e", 0.5, 0.2495, 0.0009], ["Ti", "4c", 0.2419, 0, 0.7494], ["Ti", "4c", 0.2542, 0, 0.251], ["O", "2a", 0, 0, 0.2604], ["O", "2a", 0, 0, 0.7366], ["O", "2b", 0.5, 0, 0.2382], ["O", "4c", 0.2474, 0, 0.9968], ["O", "4c", 0.2694, 0, 0.5033], ["O", "8f", 0.2583, 0.2468, 0.7507]], "relaxed_in": "r²SCAN", "starting_structure": "a calculated one from the Open Quantum Materials Database"}, "ground_state": {"method": "r²SCAN", "program": "dft", "energy_above_hull_meV_per_atom": 35}, "notes_on_the_results": {"notes": ["By their coarse meshes of k-points, the list's energies can be several meV off.", "The crystal's relaxation began in space group Pm with 19 atoms in the primitive cell, and ended within 0.03 Å of the higher symmetry of space group Amm2.", "The magnetic order is undecided, since the lowest states are too close to rank with confidence. One of them has opposed spins and no net moment, and the values are for another. The pairs that O bridges at over 140° are Ti–O–Ti at 3.78 to 3.97 Å (170 to 180°).", "No state is clearly lower than this one, of those found from 27 collinear starts. The list's distances and energies, per Ti, are from rougher runs with fewer k-points, on the structure relaxed from parallel spins. With the two compared states relaxed and with the full k-points, the best other state lies 0.2 meV per Ti lower. That is so slight that parallel spins are shown by convention. One rougher run, whose opposed spins are slight within the atomic spheres, ended 2.7 meV per Ti above parallel spins, and isn't counted among the other states.", "It isn't a half-metal: the minority spin has a gap of 2.75 eV, but the Fermi level lies 0.14 eV above it."]}}